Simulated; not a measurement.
{"formula": "YCo6Sn6", "space_group": "P6/mmm", "property": "optical response and colour of a metal", "method": {"name": "r²SCAN", "program": "dft", "known_error": "In our tests on 21 metals, its reflectance near 633 nm missed the measured one by 4 percentage points in the median, but by 19 to 28 in copper, TiN and AuAl₂, and in an earlier test by 38 in VN."}, "notes": ["The spectrum is that of independent particles, without local fields or spin–orbit coupling. The free electrons' damping isn't calculated, but taken as 0.1 eV. The transitions between bands are smeared by 0.1 eV, and their lifetimes, which would smooth peaks and dips, are left out.", "A reflectance is a flat surface's at normal incidence, and the colour is that of its mirror reflection in daylight. They and ε are means over polarisations. The film is free-standing and has that mean ε, and the sunlight is AM1.5G. The sphere is far smaller than the wavelength, and a value for a range is a mean over photon energy. The dip is the lowest clear local minimum from 390 to 750 nm, and its place is only rough.", "These are the figures of the magnetic order that is given, and can change much with that order. The plasma energy and colour can be far off if the moments are false.", "The lowest plasmon is taken as the first energy at which ε₁ rises through zero with an ε₂ under 2, or under 5 if that zero is sharp. The strongest peak of energy loss can lie far higher. Over 8 eV ε₁ often grazes zero, so the plasmon can be many eV wide, and another zero could have counted. Its energy hasn't been tested against measurement.", "The remaining notes are on the crystal's structure and ground state.", "r²SCAN puts the magnetic metals Cr, Fe and Co too low in energy beside many of their compounds, so one that has been made can seem unstable, most of all where that element is among its competing phases. r²SCAN puts grey tin, the reference for Sn, about 0.1 eV per atom too far below white tin, the metal (against the real difference in Mehl et al., arXiv:2010.07168). So a metal's formation energy can be about 0.1 eV too high for each Sn atom, as our fit to measured intermetallics also finds, with a wide scatter. That changes its energy above the hull only where elemental Sn is a competing phase.", "r²SCAN can give a metal moments that are too large, or that the real one lacks, and can choose the wrong order."], "structure": {"cell": {"a": 5.396, "c": 8.644}, "sites": [["Y", "1a", 0, 0, 0], ["Co", "6i", 0.5, 0, 0.2474], ["Sn", "2c", "1/3", "2/3", 0], ["Sn", "2d", "1/3", "2/3", 0.5], ["Sn", "2e", 0, 0, 0.337]], "relaxed_in": "r²SCAN", "starting_structure": "a guess, made by putting other elements into another crystal's structure, and relaxing or resizing it with learned potentials"}, "values": {"unscreened_plasma_energy_of_free_electrons_eV": 2.38, "least_unscreened_plasma_energy_over_polarisations_eV": 2.29, "polarisation_of_plasmon_and_onset": "none, as they are those of the mean ε", "lowest_plasmon_eV": 15.56, "interband_onset_eV": null, "reflectance_percent": {"450 nm": 47, "550 nm": 51, "633 nm": 49, "650 nm": 49}, "permittivity_at_633_nm": {"ε1": 9.7, "ε2": 20}, "dip_in_reflectance": {"wavelength_nm": 390, "reflectance_percent": 47}, "interband_ε2": {"0.5 eV": 49, "0.75 eV": 37, "1 eV": 28, "1.25 eV": 21, "1.5 eV": 20, "2 eV": 21, "3 eV": 17, "5 eV": 12}, "colour_CIELAB": {"L*": 76, "a*": -1, "b*": 3, "C*": 3}, "sunlight_absorbed_by_an_opaque_piece_percent": 48, "daylight_through_a_10_nm_film_percent": 22, "width_of_hyperbolic_range_eV": 0.0, "absorption_of_a_small_sphere_in_water_um2_per_um3": {"400 to 700 nm": 11, "700 to 1350 nm": 5.2}, "mean_interband_ε2_from_800_to_2500_nm": 29}, "ground_state": {"method": "r²SCAN", "program": "dft", "energy_above_hull_meV_per_atom": 113, "magnetic_order": "antiferromagnetic"}, "notes_on_the_results": {"notes": ["The free electrons' plasma energy is 2.38 eV (2.3 across c and 2.5 along c). The mean ε₁ first rises through zero at 0.65 eV, but with an ε₂ of 42 that is too damped to count as a plasmon. The lowest zero that is sharp, or has little loss, is the plasmon at 15.56 eV.", "The mean ε₂ of the transitions between bands is already over 1 at 0.3 eV, the lowest energy that is looked at, so no onset is given. A clear window, in which it stays under 1 just above the plasmon, is looked for only where the plasmon lies under 5 eV.", "The absorption of a small sphere of it in water has no strong, clear peak between 0.5 and 5 eV, but rises to 46 μm² per μm³ by 5 eV. The sphere's plasmon needs ε₁ near −3.5 and a small ε₂.", "From 0.61 eV to 0.80 eV, ε₁ is negative for one polarisation and positive for another, and that is the widest of several such stretches. But to count as hyperbolic it has to be larger in size than ε₂ in both, and no such range is 0.05 eV wide. Within that stretch it comes nearest at 0.68 eV, where ε is 4.3 + 37i across c and −5.1 + 47i along c."]}, "run_times": {"this_property": ["r²SCAN single point with independent-particle optics (13 atoms, 486 k-points, 200 bands, k·p interpolation between the k-points, spin-polarised): 2.9 min on 16 vCPUs (Intel Xeon)."]}}